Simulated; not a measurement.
{"formula": "CaIrGa", "space_group": "Imma", "property": "Mössbauer parameters", "of": {"nucleus": "193Ir"}, "method": {"name": "r²SCAN", "program": "dft", "known_error": "These runs use's own PAW data, which differ from the ground state's."}, "notes": ["Spin–orbit coupling is left out, which can move the gradients at and beside Ir. In our tests it moved some heavy elements' by next to nothing, and Bi's in Bi₂Se₃ by over half."], "caution": "The crystal's structure or ground state is in some doubt; see the notes after the results.", "values": {"sites": {"Ir": {"isomer_shift_mm_per_s": 0.16, "quadrupole_splitting_mm_per_s": -4.27, "Vzz_1e21_V_per_m2": -26.4, "asymmetry": 0.54, "Vzz_axis": "towards a neighbouring Ir"}}}, "structure": {"cell": {"a": 5.357, "b": 5.689, "c": 7.127}, "sites": [["Ca", "4e", 0, 0.25, 0.6362], ["Ir", "4a", 0, 0, 0], ["Ga", "4c", 0.25, 0.25, 0.25]], "relaxed_in": "r²SCAN", "starting_structure": "a calculated one from the Alexandria database"}, "ground_state": {"method": "r²SCAN", "program": "dft", "energy_above_hull_meV_per_atom": 41, "magnetic_order": "none"}, "notes_on_the_results": {"notes": ["The parameters are for atoms at rest. Velocities are for the γ ray of 73 keV. The splitting has the sign of eQVzz, for the ground level's tabulated quadrupole moment Q of +751 mb (Stone, IAEA, INDC(NDS)-0833, 2021).", "By Löwdin's projections in the DFT code, Ir's d orbitals hold 8.16 electrons, and dxy + dx²−y² − (dxz + dyz)/2 − dz² is +0.07, with z along the axis of Vzz. These counts move charge from anions to cations, so they compare only between sites with like neighbours, and to about 0.03 electron. A positive imbalance makes Vzz more positive, but uneven p orbitals, which aren't counted, often outweigh it.", "The isomer shift is against Ir metal, from the density at the nucleus by a straight line that is fitted to the measured shifts of 7 sites. So few sites make the known error itself unsure, and five of them are complex ions, which we calculated in salts of our own choice.", "The remaining notes are on the crystal's structure and ground state.", "The crystal lies 41 meV per atom above another structure of this formula, one from OQMD in space group Pnma."]}, "run_times": {"this_property": ["r²SCAN single point with electric field gradients (6 atoms, 3,888 k-points): 2.1 min on 4 vCPUs (Intel Xeon).", "r²SCAN single point with electric field gradients on a coarser k-mesh as a check (6 atoms, 12×12×12 k-mesh): 24 s on 4 vCPUs (Intel Xeon).", "r²SCAN single point (6 atoms, 10×10×10 k-mesh): 24 s on 4 vCPUs (AMD EPYC).", "Together these used 12 vCPU-minutes."]}}